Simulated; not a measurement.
{"formula": "BiFe0.25Al0.75O3", "space_group": "R3c", "property": "random alloy", "of": {"alloy": "BiFe1-xAlxO3", "x": 0.75}, "method": {"name": "r²SCAN+U (U = 2.5 eV on Fe) on a special quasirandom cell of 80 atoms, at 0 K and without the entropy of mixing; the gap is HSE06's without spin–orbit coupling, from that cell's highest filled level to its lowest empty one", "program": "The DFT code, and icet 4.0 for the arrangement", "known_error": "In our tests on 44 magnetic insulators of 3d metals, HSE06 missed the measured gap, mostly an edge of absorption, by 0.7 eV on average, and was usually too wide."}, "notes": ["The gap is that of one small arrangement, whose outermost levels may lie on a few atoms, so it can differ in a larger cell.", "In our tests two codes' mixing energies differed by up to 1.3 meV per atom, which here would be 0.03 eV in the interaction parameter.", "r²SCAN+U can choose the wrong magnetic order for an end member, or give one to a crystal that really has none.", "Spin–orbit coupling is left out, which may narrow the gap.", "The cell holds only 4 Fe atoms, so it is a rough stand-in for a random alloy.", "The distances are means over each shared site's 6 nearest atoms.", "The formation energy is relative to rhombohedral Bi, fcc Al, Fe's fitted energy and O₂'s fitted energy.", "Our list of phases has no other structure of this formula, so none was compared."], "structure": {"cell": {"a": 5.432, "c": 13.51}, "sites": [["Bi", "6a", 0, 0, 0], [{"Fe": 0.25, "Al": 0.75}, "6a", 0, 0, 0.2233], ["O", "18b", 0.127, 0.3464, 0.2923]], "relaxed_in": "r²SCAN+U", "starting_structure": "one between the relaxed BiFeO3 and BiAlO3, both begun in the structure of BiFeO3, which is a measured one from the Crystallography Open Database"}, "values": {"band_gap_eV": 3.56, "mixing_energy_meV_per_atom": 11.4, "interaction_parameter_eV_per_shared_site": 0.304, "formation_energy_eV_per_atom": -2.136, "net_spin_moment_μB_per_atom": 0.0, "mean_sizes_of_spin_moments_in_atomic_spheres_μB": {"Fe": 3.92}, "density_g_per_cm3": 8.4, "volume_Å3_per_atom": 11.51, "volume_above_vegards_law_percent": 0.3, "mean_nearest_neighbour_distances_Å": {"Fe–O": 2.02, "Al–O": 1.94}}, "ground_state": {"method": "r²SCAN+U", "program": "dft", "energy_above_hull_meV_per_atom": 52}, "notes_on_the_results": {"notes": ["Among measured and predicted phases the hull is of Bi2Al4O9 (Pbam), Bi2O3 (P2_1/c) and Fe2O3 (R-3c), and lies 41 meV per atom below the end members in this structure, from which the mixing energy is taken.", "The cell's spins were started in the antiferromagnetic order that was found for BiFeO3. No other start was tried, so a lower state may exist, and a real alloy's spins may be disordered. The mixing energy is taken from each end member's own lowest state, which for BiAlO3 has no moments.", "The structure is the supercell's average, in BiFeO3's symmetry, and the atoms lie up to 0.10 Å from its sites. A learned potential took the relaxation's first steps, and DFT finished it."]}, "run_times": {"this_property": ["r²SCAN+U single point, 9 runs: from 5 s (10 atoms, 4×4×4 k-mesh, light settings) to 27 s (10 atoms, 7×7×7 k-mesh, spin-polarised) on 4 vCPUs (Intel Xeon), summing to 1.9 min.", "r²SCAN+U single point, 3 runs (spin-polarised): from 8 s (20 atoms, 32 k-points, light settings) to 4.3 min (80 atoms, 48 k-points) on 16 vCPUs, summing to 4.6 min.", "r²SCAN+U relaxation, 2 runs (10 atoms, 4×4×4 k-mesh, spin-polarised, 7 steps): 19 to 20 s each on 4 vCPUs (Intel Xeon).", "r²SCAN+U relaxation (80 atoms, 3×3×3 k-mesh, spin-polarised, 6 steps): 4.3 min on 16 vCPUs (AMD EPYC).", "r²SCAN+U single point with band energies, 7 runs (spin-polarised): from 11 s (10 atoms, 7×7×7 k-mesh, bands at 57 k-points) to 6.9 min (80 atoms, 48 k-points, bands at 61 k-points) on 16 vCPUs, summing to 25 min.", "r²SCAN+U single point with band energies (10 atoms, 4×4×4 k-mesh, bands at 15 k-points, spin-polarised): 11 s on 4 vCPUs (Intel Xeon 6975P-C).", "r²SCAN+U+SOC single point with band energies (10 atoms, 4×4×4 k-mesh, bands at 15 k-points): 44 s on 16 vCPUs (Intel Xeon).", "The learned potential PET-MAD, first guess at the structure, which DFT may not use (10 atoms): 13 s on 4 vCPUs (Intel Xeon).", "r²SCAN single point, 3 runs (10 atoms): from 8 s (108 k-points, spin-polarised) to 12 s (7×7×7 k-mesh) on 4 vCPUs (AMD EPYC), summing to 28 s.", "r²SCAN relaxation, 2 runs (10 atoms, 6 steps): 9 s (4×4×4 k-mesh) and 13 s (108 k-points) on 4 vCPUs (AMD EPYC).", "r²SCAN single point with band energies, 3 runs (10 atoms, 7×7×7 k-mesh): from 7 s (bands at 11 k-points) to 13 s (bands at 67 k-points) on 4 vCPUs (AMD EPYC), summing to 30 s.", "The learned potential PET-OMat, relaxations of the shaken end members, with the choice of their supercell (80 atoms): 34 s on 4 vCPUs (Intel Xeon).", "icet and the learned potential PET-OMat, search for a special quasirandom structure, and its relaxation to start DFT from (80 atoms): 27 s on 4 vCPUs (Intel Xeon).", "HSE06 single point with band energies (80 atoms, 8 k-points, bands at 3 k-points, spin-polarised): 6.6 min on 32 vCPUs (AMD EPYC).", "Together these used 13 vCPU-hours.", "Of these, the runs added for a random alloy's supercell (methods run: r²SCAN+U, a learned potential, r²SCAN, HSE06) used 13 vCPU-hours.", "A calculation may also rest on runs that weren't added for it.", "Its runs, timed or not, include those on its pure end members."]}}